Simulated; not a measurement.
{"formula": "C14H9CuNO5", "space_group": "P2_1", "property": "surface energy and band edges", "of": {"face": "(1 0 0)", "termination": "H (out of C3H3), with H (out of CH) at 0.28 Å, 2 C (out of C3H2) at 0.96 Å, H at 1.27 Å, CH2 (out of C3H2) at 1.84 Å, N at 2.14 Å, C at 2.28 Å, C (out of CH) at 2.54 Å, C3H2 (out of C3H3) at 2.92 Å and C at 3.18 Å beneath it as cut"}, "method": {"name": "r²SCAN+rVV10 on a slab, with HSE06 for the band edges that are marked so", "program": "dft", "known_error": "Magnets with a gap are untested, and on ten faces of other crystals ionisation energies were on average 0.8 eV too low in r²SCAN and 0.4 eV off in HSE06, and up to 1.7 and 1.1 too low."}, "notes": ["The slab was started in the crystal's magnetic order, and no other was tried at the face.", "The band edges are the crystal's own, and leave out the face's states in the gap.", "Layers, chains or molecules can stay where the learned potential left them, with forces under the limit, so the outer atoms' moves are unsure.", "The moments are sizes, for each element's outermost atoms, however deep those lie. Each is within a sphere whose radius is about 0.4 of its atom's shortest bond, so a change in that bond at the face changes the value by that alone.", "The cut isn't flat, but goes round some atoms.", "The cut breaks no bond between nearest neighbours.", "The slab's atoms weren't shaken in DFT, so any distortion that orders the orbitals at the face may have been missed. In our tests with a U on six faces whose ions have a choice of orbitals, shaking lowered two surface energies, by 12 and 23%.", "The slab is bare and stoichiometric. A learned potential (PET-OMat) chose its cut and starting positions, from which r²SCAN+rVV10 relaxed it, with its middle held. A reconstruction may have been missed.", "The remaining notes are on the crystal's structure and ground state.", "r²SCAN binds monovalent Cu in oxides too weakly against divalent Cu and the metal, by about 0.1 eV for each Cu atom in our test against measurement. So it makes Cu₂O unstable against CuO and Cu, though the real one is stable.", "Without a U, the gap in r²SCAN+rVV10 of a compound with moments on an open d shell can be several times too narrow.", "r²SCAN+rVV10 can choose the wrong magnetic order, or give one to a crystal that really has none."], "caution": "The crystal's structure or ground state is in some doubt; see the notes after the results.", "structure": {"cell": {"a": 8.053, "b": 5.285, "c": 13.422, "beta": 98.33}, "sites": [["N", "2a", 0.0916, 0.0047, 0.2306], ["H", "2a", -0.0179, 0.7266, 0.3062], ["H", "2a", 0.0454, 0.5309, 0.0346], ["H", "2a", 0.0561, 0.2339, 0.4104], ["H", "2a", 0.1425, 0.5993, 0.7348], ["H", "2a", 0.1772, 0.9656, 0.8537], ["H", "2a", 0.1735, 0.3325, 0.5845], ["H", "2a", 0.1836, 0.6502, 0.2764], ["H", "2a", 0.3402, 0.5432, 0.4305], ["H", "2a", 0.4446, 0.6349, 0.6103], ["Cu", "2a", 0.4519, 0.4124, 0.8669], ["C", "2a", 0.047, 0.6523, 0.7801], ["C", "2a", 0.0657, 0.8495, 0.847], ["C", "2a", 0.0578, 0.3844, 0.0916], ["C", "2a", 0.1089, 0.7982, 0.3046], ["C", "2a", 0.1419, 0.1005, 0.4526], ["C", "2a", 0.188, 0.8775, 0.4085], ["C", "2a", 0.1965, 0.2281, 0.098], ["C", "2a", 0.2055, 0.1556, 0.5517], ["C", "2a", 0.2213, 0.0372, 0.1736], ["C", "2a", 0.3009, 0.7142, 0.4651], ["C", "2a", 0.312, 0.987, 0.6099], ["C", "2a", 0.3092, 0.2459, 0.0205], ["C", "2a", 0.3605, 0.7655, 0.5654], ["C", "2a", 0.3749, 0.0434, 0.7187], ["O", "2a", 0.263, 0.388, 0.9455], ["O", "2a", 0.3302, 0.2624, 0.7487], ["O", "2a", 0.3447, 0.8911, 0.1932], ["O", "2a", 0.4411, 0.1152, 0.0247], ["O", "2a", 0.4587, 0.8853, 0.772]], "relaxed_in": "r²SCAN+rVV10", "starting_structure": "a measured one from the Crystallography Open Database", "slab": {"atoms": 180, "thickness_A": 23.9, "surface_cell": {"a": 5.28, "b": 13.42, "gamma": 90.0}}}, "values": {"surface_energy_J_per_m2": 0.23, "cleavage_energy_meV_per_A2": 28.4, "ionisation_energy_eV": 4.38, "electron_affinity_eV": 2.45, "ionisation_energy_hse06_eV": 5.43, "electron_affinity_hse06_eV": 1.6, "gap_at_face_eV": 1.8, "filled_surface_states_above_valence_top_eV": 0.12, "tensile_surface_stress_averaged_over_directions_N_per_m": 0.3, "outer_atoms_move_out_from_slab_middle_A": {"H": 0.19}, "moment_within_spheres_of_topmost_atoms_μB": {"Cu": 0.69}, "their_moment_within_spheres_in_the_crystal_μB": {"Cu": 0.69}}, "ground_state": {"method": "r²SCAN+rVV10", "program": "dft", "energy_above_hull_meV_per_atom": 222, "magnetic_order": "ferromagnetic", "kind_of_order_is_decided_in_this_method": false}, "notes_on_the_results": {"notes": ["The remaining notes are on the crystal's structure and ground state.", "The magnetic order is undecided, since the lowest states are too close to rank with confidence."]}, "run_times": {"this_property": ["The learned potential PET-OMat, first guess at the structure, which DFT may not use (60 atoms): 46 s on 4 vCPUs (AMD EPYC).", "The learned potential PET-OMat, screening and relaxations of candidate slabs, 8 runs: from 10 s (at most 96 atoms) to 21 min (at most 200 atoms, 11 faces) on 16 vCPUs (AMD EPYC), summing to 49 min.", "r²SCAN+rVV10 relaxation in a fixed cell, 4 runs (8 k-points, spin-polarised, cell with vacuum): from 2.3 min (120 atoms, 9 steps) to 3.6 min (120 atoms, 16 steps) on 16 vCPUs (AMD EPYC), summing to 13 min.", "r²SCAN+rVV10 single point, 18 runs (spin-polarised): from 19 s (60 atoms, 30 k-points) to 15 min (180 atoms, 35 k-points, cell with vacuum) on 16 vCPUs (AMD EPYC), summing to 66 min.", "r²SCAN+rVV10 single point, 2 runs (300 atoms, 30 k-points, spin-polarised, cell with vacuum): 33 to 38 min each on 32 vCPUs (Intel Xeon).", "r²SCAN+rVV10 single point with band energies, 3 runs (spin-polarised): from 21 s (60 atoms, 18 k-points, bands at 1 k-point) to 4.4 min (180 atoms, 8 k-points, bands at 18 k-points, cell with vacuum) on 16 vCPUs (AMD EPYC), summing to 8.9 min.", "HSE06 single point with band energies (60 atoms, 18 k-points, bands at 3 k-points, spin-polarised): 76 s on 32 vCPUs (AMD EPYC).", "HSE06 single point, 2 runs (120 atoms, 3 k-points, spin-polarised, cell with vacuum): 3.0 to 3.1 min each on 16 vCPUs (AMD EPYC).", "Together these used 77 vCPU-hours.", "These runs were for 6 cuts of its faces together."]}}